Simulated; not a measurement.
{"formula": "ScRhF6", "space_group": "R-3", "property": "point defect", "of": {"defect": "interstitial Sc"}, "method": {"name": "r²SCAN supercell at one k-point, searched from several starting structures in PBEsol, corrected for its size, and set against HSE06's band edges", "program": "VASP 6.6.1, with our DFT code for the band edges and the permittivity, and pydefect 0.10.1 for the correction", "known_error": "This sort of defect wasn't checked systematically, but donors' levels deeper than 0.1 eV were 0.4 eV from measured ones on average, and anion vacancies' 0.6 eV; formation energies were 0.5 eV off for Schottky and Frenkel pairs, nearly all in halides, and a like calculation of neutral oxygen vacancies was 0.8 eV off."}, "notes": ["Charges from +3 to −1 were calculated, in a supercell of 64 atoms whose images lie 10.2 Å apart. There, at one k-point, VASP relaxed 14 defect structures with PBEsol, and then, with r²SCAN, the best at each charge that the defect held. A relaxation stops, often at its first step in the second functional, once it is predicted to gain under 4 meV more in the first or 8 meV in the second, and that gain is counted. One that runs out of steps may have up to 50 meV left. The size correction (after Kumagai and Oba) uses a static permittivity of 6.0 to 6.7 by axis.", "Each charge's spin was chosen in PBEsol, at a k-point that splits degenerate levels, so a higher one may be the true one. Only a few of its possible places were calculated, so a lower one may have been missed. Only the nearest neighbours are listed, so longer bonds may be left out.", "The remaining notes are on the crystal's structure and ground state.", "In our tests on compounds of Rh, Ir, Pd, Pt or Au with oxygen or a halogen, the gap in r²SCAN was typically 30 to 50% narrower than HSE06's, which may itself be too wide."], "caution": "Some of these results are doubtful; see the notes after them.", "values": {"stable_charges": null, "transition_levels": null, "formation_energy_with_fermi_level_at_valence_band_top_eV": null, "formation_energy_with_fermi_level_in_mid_gap_eV": null}, "structure": {"cell": {"a": 5.121, "c": 13.945}, "sites": [["Sc", "3a", 0, 0, 0], ["Rh", "3b", 0, 0, 0.5], ["F", "18f", 0.0053, 0.3712, 0.2494]], "relaxed_in": "r²SCAN", "starting_structure": "a calculated one, made by putting other elements into a structure from the Materials Project or the Crystallography Open Database and relaxing it with the learned potential PET-OMat"}, "ground_state": {"method": "r²SCAN", "program": "our DFT code", "energy_above_hull_meV_per_atom": 22, "magnetic_order": "none"}, "notes_on_the_results": {"notes": ["The band edges are HSE06's, by our DFT code, 4.3 eV apart. Aligned by the mean electrostatic potential, HSE06's valence-band top lies 1.22 eV below r²SCAN's, and its conduction-band bottom 0.75 eV above r²SCAN's, whose gap is 2.35 eV with the supercell's settings. Unless it is said below, a deep level stays put while those edges move, so its depth changes by that edge's shift.", "The defect's levels aren't settled, since at a charge of +1 a run didn't finish or didn't settle.", "The study goes on without counting those runs of the defect, so none of the numbers below is settled. As the Fermi level rises through the gap, the defect's charge goes from +3 to +2, then +1, then −1. (+3/+2) lies 1.36 eV above the valence-band top and 2.96 eV below the conduction-band bottom. (+2/+1) lies 1.84 eV above the valence-band top and 2.48 eV below the conduction-band bottom. (+1/−1) lies 3.04 eV above the valence-band top and 1.29 eV below the conduction-band bottom. It takes more than one electron at once (negative U), and there the charge 0 lies 0.74 eV higher.", "At a charge of +3, it has 6 F at 2.01 to 2.13 Å. At a charge of +2, with one unpaired electron and 86% of the atoms' spin on one Rh, it has 6 F at 2.02 to 2.08 Å. At a charge of +1, with two unpaired electrons and 85% of the atoms' spin on one Rh, it has 6 F at 2.04 to 2.13 Å and 1 Rh at 2.49 Å. At a charge of −1, with four unpaired electrons and 86% of the atoms' spin on three Rh, it has 6 F at 2.01 to 2.16 Å.", "Formation energy, not settled: 4.83 eV with the Fermi level in mid-gap (−0.53 eV at the valence-band top and 4.42 eV at the conduction-band bottom), under the conditions of growth that favour the defect most, with a chemical potential, counted from the element at 0 K, of −9.78 eV for Sc, in equilibrium with elemental Rh and solid ScF₃ from the Materials Project. Under the conditions that favour it least, it costs 3.97 eV more. Where the energy is below zero, the defect would form until it had moved the Fermi level. These energies put the crystal 22 meV per atom above its competing phases, which is within the functional's error, so the chemical potentials are those at which those phases coexist.", "At a charge of +2 the defect can capture an electron from the conduction-band bottom, which frees 2.48 eV. Its luminescence isn't settled, since its levels aren't, so these numbers are only for information. The atoms then move, by 3.6 amu^½ Å in mass-weighted distance, and give 1.10 eV to phonons, so the emission peaks at 1.38 eV. Of that relaxation, 0.31 eV is the correction for the cell's size, mostly for the ions' polarisation beyond it. The motion and its forces are only those within the cell. By the forces that set off that motion, the phonons' mean energy is 32 meV, and so the Huang–Rhys factor is 34. That makes the band 0.44 eV wide at half its height in the cold, and 0.60 eV at 300 K. The two states' parabolas cross 0.43 eV up, which is the classical barrier to capture without light. Any error in HSE06's gap passes into these energies.", "At a charge of +1 at least one starting structure didn't settle, or rearranged the whole cell, and is left out. Where Sc has a partly filled d or f shell, its levels are less sure, since r²SCAN misplaces such a shell."]}, "run_times": {"this_property": ["Our DFT code, r²SCAN single point (8 atoms, 98 k-points): 6 s on 4 vCPUs (Intel Xeon).", "Our DFT code, HSE06 single point with band energies (8 atoms, 98 k-points, bands at 3 k-points): 28 s on 16 vCPUs (Intel Xeon).", "Our DFT code, r²SCAN single point with band energies (8 atoms, 6×6×6 k-mesh, bands at 4 k-points): 6 s on 4 vCPUs (Intel Xeon).", "Our DFT code, r²SCAN DFPT Γ-point phonons, permittivity and Born charges with their ground state (8 atoms, 162 k-points, 648-point k-mesh for the field's response in a reduced basis): 2.9 min on 16 vCPUs (Intel Xeon).", "pydefect, finite-size charge corrections, 16 runs: 2 to 4 s each on 4 vCPUs (AMD EPYC), summing to 42 s.", "Its runs, timed or not, include those on the perfect crystal, and any on an element, but not those behind its hull of competing phases."]}}